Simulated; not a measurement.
{"material": "CuZn(110) on N-ended TaN(10−12) (tungsten carbide structure)", "family": "metal films on conducting carbides and nitrides", "design": {"metal": "CuZn(110)", "substrate": "theta-TaN(10-12):N"}, "interface": "CuZn(110) on N-ended TaN(10−12) (tungsten carbide structure)", "metal_structure": "caesium chloride", "model": "A clean film on a clean face, at 0 K. It is strained to a common cell with at least six of its atoms to a layer, and never to a smaller one or a multiple of that, even where the two lattices match, so it usually meets the face at many different sites. The work of adhesion is the work to part them, or twice the metal's surface energy if that is less. The contact angle follows from it by the Young–Dupré equation.", "method": "r²SCAN+rVV10 with PAW at 450 eV, in the DFT code. The learned potential PET-MAD searched for the face's reconstruction and the film's placing, and DFT relaxed the lowest that it found, with the ceramic's lower half held and the film's outer layers rigid. There is no dipole correction. Each material's crystal and surface energy, and an insulator's band edges, were calculated once beforehand, and aren't among this design's timed runs.", "check_against_measurements": {"summary": "The work of adhesion was compared with published wetting, mostly read at second hand (Samsonov 1980, Xiao 1996, Nicholas 1998, Frage 2002, and others). Nearly all is of liquid drops, whose works were divided by 0.78, the median ratio of the liquids' measured tensions to the calculated surface energies. Only six pairs on these crystals were scored, too few for a verdict. Changes between Ag, Cu, Co and Ni on TiN were 0.89 J/m² off, against 1.68 for predicting none. The one change of substrate was 2.7 J/m² off, against a single doubtful angle for Co on ZrN, so the least change is supported only for a change of metal. On TiN and TiC, Ag, Cu, Co and Sn came out 0.5 to 1.2 J/m² too high. Pairs that reacted in the laboratory or were disputed were left out, though some are allowed here, such as Co on TiC. The angle was not scored, and the height is unchecked. Those six are all on the rock salt structure. Two that were found later, Cu on Mo₂C and Ag on Ti₂SnC, were missed by 0.1 and 0.2 J/m². The second was calculated to wet fully, so its value is just twice silver's surface energy. The other structures are unchecked, as are films of Sb, Bi and compounds.", "properties": {"work of adhesion": {"bar": "missed, with an error in a change of 1.30 J/m² where at most 0.45 was allowed, on 4 independent changes where 8 were needed", "least_change_taken_as_resolved": "1.5 J/m²"}}}, "warnings": ["This face's ending names its highest atoms, or an ionic crystal's highest cation, which needn't make up its whole outer plane.", "The film is perfectly ordered, and none of its elements is let gather at a face. Its contact angle is only formal."], "caution": "Some of these results are doubtful; see the notes after them.", "work_of_adhesion_J_per_m2": 1.74, "work_to_part_J_per_m2": 1.74, "work_to_part_before_sides_relax_J_per_m2": 2.87, "work_to_part_by_PET_MAD_J_per_m2": 1.48, "given_back_as_sides_relax_J_per_m2": {"film": 0.42, "ceramic": 0.71}, "contact_angle_degrees": 86, "metal_surface_energy_J_per_m2": 1.61, "ceramic_surface_energy_mean_of_both_faces_J_per_m2": 3.75, "first_layer_above_highest_ceramic_atom_angstrom": 1.49, "first_layer_to_nearest_ceramic_atom": {"Cu–N": {"least_angstrom": 1.91, "mean_angstrom": 2.58, "film_atoms": 6, "film_atoms_near_the_least": 3, "near_means_within_angstrom": 0.35}, "Cu–Ta": {"least_angstrom": 2.84, "mean_angstrom": 3.06, "film_atoms": 6, "film_atoms_near_the_least": 5, "near_means_within_angstrom": 0.35}, "Zn–N": {"least_angstrom": 2.08, "mean_angstrom": 2.19, "film_atoms": 6, "film_atoms_near_the_least": 6, "near_means_within_angstrom": 0.35}, "Zn–Ta": {"least_angstrom": 2.68, "mean_angstrom": 2.76, "film_atoms": 6, "film_atoms_near_the_least": 6, "near_means_within_angstrom": 0.35}}, "in_the_top_angstrom_of_a_cell_of_the_bare_face": "1 N and 1 Ta", "area_angstrom2": 68.4, "film_principal_strains": [0.0039, -0.0495], "angle_as_laid_between_film_shortest_in_plane_bond_and_face_shortest_repeat_degrees": 36.8, "k_mesh": [4, 2, 1], "crystals": ["TaN is indexed in P-6m2, with a = 2.930 Å, c = 2.880 Å, as DFT relaxed it. It started from the Crystallography Open Database's entry 1538016, which PET-MAD relaxed first.", "CuZn is indexed in Pm-3m, with a = 2.906 Å, as DFT relaxed it. It started from the Crystallography Open Database's entry 9008814, which PET-MAD relaxed first."], "structure_relaxed_by_PET_MAD": {"cell_angstrom": [[5.214, 2.618, 0.0], [-5.259, 10.473, 0.0], [0.0, 0.0, 27.071]], "elements": ["N", "N", "N", "N", "Ta", "Ta", "Ta", "Ta", "N", "N", "N", "N", "Ta", "Ta", "Ta", "Ta", "N", "N", "N", "N", "Ta", "Ta", "Ta", "Ta", "N", "N", "N", "N", "Ta", "Ta", "Ta", "Ta", "N", "N", "N", "N", "Ta", "Ta", "Ta", "Ta", "N", "N", "N", "N", "Ta", "Ta", "Ta", "Ta", "N", "N", "N", "N", "Ta", "Ta", "Ta", "Ta", "Zn", "Zn", "Zn", "Zn", "Zn", "Zn", "Cu", "Cu", "Cu", "Cu", "Cu", "Cu", "Zn", "Zn", "Zn", "Zn", "Zn", "Zn", "Cu", "Cu", "Cu", "Cu", "Cu", "Cu", "Zn", "Zn", "Zn", "Zn", "Zn", "Zn", "Cu", "Cu", "Cu", "Cu", "Cu", "Cu", "Zn", "Zn", "Zn", "Zn", "Zn", "Zn", "Cu", "Cu", "Cu", "Cu", "Cu", "Cu"], "positions_angstrom": [[1.795, 9.101, 13.609], [3.079, 6.434, 13.639], [4.383, 3.846, 13.526], [0.428, 11.725, 13.642], [-0.107, 9.801, 12.974], [1.224, 7.159, 12.968], [2.542, 4.533, 12.895], [3.84, 1.957, 12.895], [-0.67, 6.242, 12.346], [0.643, 3.613, 12.351], [1.967, 0.978, 12.35], [-1.968, 8.827, 12.346], [-2.599, 6.894, 11.698], [-1.268, 4.292, 11.73], [0.057, 1.67, 11.718], [-3.891, 9.513, 11.729], [0.636, 8.516, 11.251], [1.953, 5.905, 11.238], [3.263, 3.277, 11.204], [-0.671, 11.131, 11.24], [-1.283, 9.186, 10.397], [0.026, 6.577, 10.396], [1.338, 3.961, 10.382], [2.661, 1.326, 10.382], [-1.931, 5.586, 9.983], [-0.615, 2.974, 9.985], [0.703, 0.349, 9.985], [-3.247, 8.206, 9.983], [1.359, 8.878, 9.161], [2.674, 6.26, 9.161], [3.988, 3.642, 9.161], [0.044, 11.497, 9.161], [-0.582, 7.904, 8.696], [0.733, 5.286, 8.696], [2.048, 2.667, 8.696], [-1.896, 10.522, 8.696], [-2.531, 8.564, 7.897], [-1.216, 5.946, 7.897], [0.098, 3.328, 7.897], [1.413, 0.71, 7.897], [2.054, 7.588, 7.48], [3.369, 4.969, 7.48], [-0.575, 12.824, 7.48], [0.74, 10.206, 7.48], [0.094, 8.243, 6.587], [1.409, 5.625, 6.587], [2.724, 3.007, 6.587], [-1.22, 10.862, 6.587], [-1.874, 7.255, 6.297], [-0.56, 4.637, 6.297], [0.755, 2.019, 6.297], [-3.189, 9.873, 6.297], [-3.837, 7.907, 5.5], [-2.522, 5.289, 5.5], [-1.208, 2.67, 5.5], [-5.152, 10.525, 5.5], [-1.508, 7.429, 14.21], [0.214, 3.98, 14.446], [-3.221, 10.848, 14.428], [0.853, 8.609, 15.39], [2.554, 5.227, 15.485], [-0.845, 11.986, 15.478], [-1.393, 9.553, 15.513], [0.273, 6.241, 15.503], [2.216, 2.731, 15.307], [-3.729, 8.53, 15.341], [-1.944, 4.979, 15.342], [-0.235, 1.502, 15.34], [-2.599, 9.094, 17.528], [-0.819, 5.556, 17.524], [0.989, 2.122, 17.393], [0.136, 10.38, 17.415], [1.843, 6.98, 17.413], [3.554, 3.41, 17.39], [-0.417, 7.973, 17.468], [1.356, 4.524, 17.483], [-2.124, 11.455, 17.481], [-2.795, 6.779, 17.069], [-1.17, 3.179, 17.354], [-4.713, 10.232, 17.349], [-1.671, 7.348, 19.516], [0.082, 3.857, 19.516], [-3.424, 10.839, 19.516], [0.936, 8.657, 19.516], [2.689, 5.166, 19.516], [-0.816, 12.148, 19.516], [-1.244, 9.748, 19.516], [0.509, 6.257, 19.516], [2.262, 2.766, 19.516], [-3.851, 8.439, 19.516], [-2.098, 4.948, 19.516], [-0.345, 1.457, 19.516], [-2.547, 9.094, 21.571], [-0.794, 5.603, 21.571], [0.959, 2.112, 21.571], [0.06, 10.403, 21.571], [1.813, 6.912, 21.571], [3.566, 3.421, 21.571], [-0.367, 8.003, 21.571], [1.386, 4.512, 21.571], [-2.12, 11.494, 21.571], [-2.974, 6.694, 21.571], [-1.221, 3.203, 21.571], [-4.727, 10.185, 21.571]]}, "structure_relaxed_by_DFT": {"cell_angstrom": [[5.214, 2.618, 0.0], [-5.259, 10.473, 0.0], [0.0, 0.0, 27.071]], "elements": ["N", "N", "N", "N", "Ta", "Ta", "Ta", "Ta", "N", "N", "N", "N", "Ta", "Ta", "Ta", "Ta", "N", "N", "N", "N", "Ta", "Ta", "Ta", "Ta", "N", "N", "N", "N", "Ta", "Ta", "Ta", "Ta", "N", "N", "N", "N", "Ta", "Ta", "Ta", "Ta", "N", "N", "N", "N", "Ta", "Ta", "Ta", "Ta", "N", "N", "N", "N", "Ta", "Ta", "Ta", "Ta", "Zn", "Zn", "Zn", "Zn", "Zn", "Zn", "Cu", "Cu", "Cu", "Cu", "Cu", "Cu", "Zn", "Zn", "Zn", "Zn", "Zn", "Zn", "Cu", "Cu", "Cu", "Cu", "Cu", "Cu", "Zn", "Zn", "Zn", "Zn", "Zn", "Zn", "Cu", "Cu", "Cu", "Cu", "Cu", "Cu", "Zn", "Zn", "Zn", "Zn", "Zn", "Zn", "Cu", "Cu", "Cu", "Cu", "Cu", "Cu"], "positions_angstrom": [[1.789, 9.095, 13.585], [3.088, 6.449, 13.622], [4.392, 3.845, 13.514], [0.446, 11.716, 13.624], [-0.081, 9.813, 12.978], [1.249, 7.166, 12.976], [2.596, 4.567, 12.888], [3.9, 1.973, 12.889], [-0.655, 6.25, 12.337], [0.672, 3.623, 12.355], [1.992, 0.993, 12.354], [-1.953, 8.834, 12.336], [-2.595, 6.893, 11.667], [-1.253, 4.3, 11.703], [0.081, 1.68, 11.68], [-3.873, 9.518, 11.703], [0.654, 8.525, 11.237], [1.978, 5.919, 11.227], [3.298, 3.295, 11.198], [-0.645, 11.143, 11.228], [-1.268, 9.19, 10.391], [0.04, 6.585, 10.391], [1.356, 3.968, 10.383], [2.678, 1.335, 10.384], [-1.914, 5.596, 9.988], [-0.597, 2.985, 9.988], [0.722, 0.357, 9.988], [-3.229, 8.214, 9.988], [1.359, 8.878, 9.161], [2.674, 6.26, 9.161], [3.988, 3.642, 9.161], [0.044, 11.497, 9.161], [-0.582, 7.904, 8.696], [0.733, 5.286, 8.696], [2.048, 2.667, 8.696], [-1.896, 10.522, 8.696], [-2.531, 8.564, 7.897], [-1.216, 5.946, 7.897], [0.098, 3.328, 7.897], [1.413, 0.71, 7.897], [2.054, 7.588, 7.48], [3.369, 4.969, 7.48], [-0.575, 12.824, 7.48], [0.74, 10.206, 7.48], [0.094, 8.243, 6.587], [1.409, 5.625, 6.587], [2.724, 3.007, 6.587], [-1.22, 10.862, 6.587], [-1.874, 7.255, 6.297], [-0.56, 4.637, 6.297], [0.755, 2.019, 6.297], [-3.189, 9.873, 6.297], [-3.837, 7.907, 5.5], [-2.522, 5.289, 5.5], [-1.208, 2.67, 5.5], [-5.152, 10.525, 5.5], [-1.472, 7.449, 14.083], [0.272, 4.024, 14.387], [-3.167, 10.887, 14.381], [0.896, 8.636, 15.408], [2.459, 5.24, 15.475], [-0.895, 11.915, 15.472], [-1.402, 9.491, 15.475], [0.211, 6.28, 15.47], [2.236, 2.752, 15.284], [-3.751, 8.562, 15.316], [-1.939, 4.953, 15.317], [-0.294, 1.482, 15.335], [-2.641, 9.099, 17.484], [-0.843, 5.524, 17.482], [0.956, 2.109, 17.351], [0.094, 10.36, 17.362], [1.798, 6.963, 17.363], [3.522, 3.397, 17.373], [-0.464, 7.954, 17.429], [1.331, 4.503, 17.474], [-2.159, 11.453, 17.473], [-2.846, 6.757, 17.194], [-1.21, 3.16, 17.316], [-4.754, 10.218, 17.312], [-1.705, 7.33, 19.48], [0.048, 3.838, 19.48], [-3.458, 10.821, 19.48], [0.902, 8.639, 19.48], [2.656, 5.148, 19.48], [-0.85, 12.13, 19.48], [-1.278, 9.73, 19.48], [0.475, 6.239, 19.48], [2.228, 2.748, 19.48], [-3.885, 8.42, 19.48], [-2.132, 4.93, 19.48], [-0.379, 1.438, 19.48], [-2.581, 9.075, 21.535], [-0.828, 5.584, 21.535], [0.925, 2.093, 21.535], [0.026, 10.384, 21.535], [1.779, 6.893, 21.535], [3.532, 3.402, 21.535], [-0.401, 7.984, 21.535], [1.352, 4.493, 21.535], [-2.154, 11.475, 21.535], [-3.008, 6.675, 21.535], [-1.255, 3.184, 21.535], [-4.761, 10.166, 21.535]]}, "notes_on_the_results": {"warnings": ["The first layer has been pulled out of shape. For 3 of its 6 Zn, the nearest atom of the film's other layers is 3.30 to 3.47 Å away, against 2.52 Å as it was laid. Parting the film just behind that layer wasn't calculated."]}, "run_times": ["search of a film's placings with PET-MAD (104 atoms): 86 s on 16 vCPUs (AMD EPYC).", "r²SCAN+rVV10 relaxation of a slab, 5 runs (48 to 104 atoms): 26 to 409 s each on 16 vCPUs (AMD EPYC, Intel Xeon)."]}